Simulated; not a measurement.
{"formula": "Tb2CoGa8", "space_group": "P4/mmm", "property": "surface energy and work function", "of": {"face": "(1 0 0)", "terminations": ["Tb2CoGa3, with 5 Ga at 2.10 Å beneath it as cut", "5 Ga, with Tb2CoGa3 at 2.10 Å beneath it as cut"]}, "method": {"name": "r²SCAN on a slab", "program": "our DFT code", "known_error": "In our r²SCAN tests, work functions were 0.2 eV too low on average and up to 0.7 (37 faces of 16 crystals), and five elements' mean surface energies within 21% of measurement; compounds' are untested."}, "notes": ["The slab has no spin, so any moment that Co would take up at the face is left out.", "The surface stress is rough: in our test on one face of a metal, it went from 0.8 to 1.9 N/m with the mesh and the thickness.", "The cut breaks 21.6 Ga–Ga (2.95 to 3.03 Å), 17.3 Tb–Ga (2.97 to 3.00 Å) and 4.3 Co–Ga (2.46 Å) bonds per nm², for the two new faces together.", "The slab's two sides differ, so its energy and stress are their means, and any pair of numbers is in the order of the terminations.", "The slab is bare and stoichiometric. A learned potential (PET-OMat) chose its cut and starting positions, from which r²SCAN relaxed it, with its middle held. A reconstruction may have been missed, and no other thickness was tried.", "The remaining notes are on the crystal's structure and ground state.", "Tb is calculated as trivalent, with its 4f electrons held in the core, so their moment and levels are left out. Its PAW file is pslibrary's, regenerated with an added f projector that was set by agreement with VASP.", "r²SCAN puts the magnetic metals Cr, Fe and Co too low in energy beside many of their compounds, so one that has been made can seem unstable, most of all where that element is among its competing phases."], "caution": "Some of these results are doubtful; see the notes after them.", "values": {"mean_surface_energy_J_per_m2": 1.08, "work_function_eV": [3.61, 4.56], "mean_tensile_surface_stress_averaged_over_directions_N_per_m": 2.0, "outer_atoms_move_out_from_slab_middle_A": [{"Tb": 0.04, "Co": -0.15, "Ga": {"least": -0.2, "greatest": 0.09}}, {"Ga": {"least": -0.03, "greatest": 0.23}}]}, "structure": {"cell": {"a": 4.206, "c": 11.027}, "sites": [["Tb", "2g", 0, 0, 0.3055], ["Co", "1a", 0, 0, 0], ["Ga", "2e", 0, 0.5, 0.5], ["Ga", "2h", 0.5, 0.5, 0.3024], ["Ga", "4i", 0, 0.5, 0.1151]], "relaxed_in": "r²SCAN", "starting_structure": "a calculated one from the Materials Project", "slab": {"atoms": 66, "thickness_A": 12.6, "surface_cell": {"a": 8.41, "b": 11.03, "gamma": 90.0}}}, "ground_state": {"method": "r²SCAN", "program": "our DFT code", "energy_above_hull_meV_per_atom": 18, "magnetic_order_without_4f_moments": "none"}, "notes_on_the_results": {"notes": ["Relaxing forms new Ga–Ga bonds of 3.00 Å in place of severed ones, and doubles the face's cell.", "It moves Ga atoms by up to 2.7 Å, so the values are of a face that has rearranged, and may no longer end as it was cut."]}, "run_times": {"this_property": ["The learned potential PET-OMat, first guess at the structure, which DFT may not use (11 atoms): 9 s on 4 vCPUs (AMD EPYC).", "The learned potential PET-OMat, screening and relaxations of candidate slabs, 3 runs (at most 112 atoms): from 29 s (1 face) to 6.7 min (12 faces) on 16 vCPUs (AMD EPYC), summing to 8.4 min.", "Our DFT code, r²SCAN relaxation in a fixed cell, 4 runs (cell with vacuum): from 9 s (11 atoms, 81 k-points, 5 steps) to 2.9 min (55 atoms, 21 k-points, 6 steps) on 16 vCPUs, summing to 5.4 min.", "Our DFT code, r²SCAN single point, 5 runs: from 10 s (11 atoms, 1,014 k-points) to 2.1 min (55 atoms, 40 k-points, cell with vacuum) on 16 vCPUs, summing to 4.9 min.", "Our DFT code, r²SCAN single point, 2 runs (11 atoms, 169 k-points, cell with vacuum): 19 s each on 4 vCPUs (AMD EPYC).", "Together these used 5.0 vCPU-hours.", "These runs were for 4 cuts of its faces together."]}}